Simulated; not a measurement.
{"formula": "KAu(IO3)4", "space_group": "P1", "property": "lattice thermal conductivity", "of": {"temperature_K": 600}, "method": {"name": "the phonons' Boltzmann equation with three-phonon, four-phonon and isotope scattering, and wave-like tunnelling between branches, on forces from r²SCAN", "program": "The DFT code, phono3py 4.13 and FourPhonon 1.3, with our own scripts for the force constants", "known_error": "In our tests near 300 K, some in PBEsol, crystals that were too anharmonic for this method or had imaginary modes came out at 0.3 to 4 times the measured value."}, "notes": ["The crystal is taken as perfectly ordered, and any mixing of its elements on one kind of site, as in a solid solution, would usually lower the conductivity, and greatly if their masses differ widely.", "An element's sites are numbered in the order in which the structure lists them.", "Wavevectors q are in the reciprocal axes of the conventional cell.", "The values leave out spin–orbit coupling.", "The remaining notes are on the crystal's structure and ground state.", "In our tests on compounds of Rh, Ir, Pd, Pt or Au with oxygen or a halogen, the gap in r²SCAN was typically 30 to 50% narrower than HSE06's, which may itself be too wide."], "caution": "Some of these results are doubtful; see the notes after them.", "structure": {"cell": {"a": 5.745, "b": 7.258, "c": 8.151, "alpha": 105.17, "beta": 93.59, "gamma": 112.18}, "sites": [["K", "1a", 0.0011, 0.0013, 0.0015], ["Au", "1a", 0.223, 0.9982, 0.4874], ["I", "1a", 0.3102, 0.6874, 0.699], ["I", "1a", 0.3171, 0.6434, 0.1785], ["I", "1a", 0.6206, 0.3458, 0.8588], ["I", "1a", 0.6921, 0.3085, 0.3505], ["O", "1a", 0.0327, 0.4028, 0.1152], ["O", "1a", 0.075, 0.7651, 0.5874], ["O", "1a", 0.1213, 0.8012, 0.2496], ["O", "1a", 0.1604, 0.6825, 0.8866], ["O", "1a", 0.2918, 0.2016, 0.7205], ["O", "1a", 0.3491, 0.231, 0.3839], ["O", "1a", 0.4494, 0.6528, 0.388], ["O", "1a", 0.4902, 0.3293, 0.0536], ["O", "1a", 0.5697, 0.9425, 0.7758], ["O", "1a", 0.6293, 0.5988, 0.8675], ["O", "1a", 0.6758, 0.0567, 0.2336], ["O", "1a", 0.8312, 0.3303, 0.564]], "relaxed_in": "r²SCAN", "starting_structure": "a calculated one from the Materials Project"}, "values": {"conductivity_W_per_m_K": null}, "ground_state": {"method": "r²SCAN", "program": "dft", "energy_above_hull_meV_per_atom": 0, "magnetic_order": "none"}, "notes_on_the_results": {"notes": ["The conductivity isn't settled, since at 600 K the calculated widths of its phonons are on average 9.8% of their frequencies, and we trust this perturbation theory only up to 8%. Without four-phonon scattering, whose calculated rates are unsure once they are so high, the mean width would be 6.1%. The fitted force constants give no imaginary phonon.", "The solution itself came to 0.61 W/(m K), as a mean over directions. That and the figures below may be far off, and count as no values. In our tests, crystals that were too anharmonic mostly came out at 0.4 to 0.9 times their measured conductivities, but CuI at 4 times. The force constants were fitted to the forces in 296 randomly displaced supercells, with Born charges found by perturbation theory with r²SCAN.", "By direction, the solution came to 0.36 W/(m K) along a, 0.61 along b and 0.81 along c, and its principal values are 0.35, 0.67 and 0.81. The lowest lies 7° from a.", "The heat capacity is 2.31 MJ/(m³ K). In displacements as large as classical thermal motion's, the cubic forces are 23% of the harmonic ones. The strongest bonds set that figure, which says little of a loosely held atom. Over all the modes, most of which carry little heat, the phonons' widths are on average 9.8% of their frequencies, and would be 6.1% without four-phonon scattering. Four-phonon collisions make 29% of the scattering of those that carry the heat.", "Half of the heat is carried by phonons below 27 cm⁻¹, and nine tenths below 217, in a spectrum that reaches 827 and whose widest gap runs from 368 to 498. Half is carried by free paths of over 4.8 nm, in modes that hold 0.58% of the heat capacity. Half is carried by phonons that are faster than 1.6 km/s, and half by those that live longer than 2.6 ps. These medians follow whichever modes still carry the heat, so more scattering can raise them. Those figures are of the mean over directions. In the worst one, half of the heat is carried by modes that hold 0.32% of the heat capacity, and the carriers' velocities have a median component that way of 0.88 km/s, and their lifetimes a median of 3.1 ps. In the best, those are 0.41%, 1.4 km/s and 2.4 ps.", "By frequency, in steps of 100 cm⁻¹ from zero, the shares of the heat are 84, 5, 3, 3, 0, 0 and 2%, with 3% above 700. By branch, counted from the lowest at each wavevector, the first 6 carry 23, 27, 27, 1, 2 and 1%, and the other 48 together 19%.", "These are the 8 modes with the largest shares of the heat on this mesh of 441 wavevectors, each with its number of equivalent wavevectors, its frequency, speed and lifetime, and their joint share: branch 3 at q = (0, 0, 1/7), ×2, 24 cm⁻¹, 3.8 km/s, 5.3 ps, 3.2%; branch 3 at q = (1/9, −1/7, 0), ×2, 20 cm⁻¹, 2.6 km/s, 7.8 ps, 2.6%; branch 3 at q = (1/9, 0, 0), ×2, 18 cm⁻¹, 2.4 km/s, 8.1 ps, 2.3%; branch 2 at q = (0, 0, 1/7), ×2, 14 cm⁻¹, 2.1 km/s, 12 ps, 2.2%; branch 3 at q = (1/9, 0, −1/7), ×2, 26 cm⁻¹, 3.6 km/s, 3.9 ps, 2.2%; branch 3 at q = (0, 1/7, −1/7), ×2, 27 cm⁻¹, 3.3 km/s, 4.2 ps, 2.1%; branch 3 at q = (0, 1/7, 0), ×2, 23 cm⁻¹, 3.0 km/s, 4.7 ps, 2.0%; branch 2 at q = (0, 1/7, 0), ×2, 15 cm⁻¹, 2.0 km/s, 9.2 ps, 1.8%. The modes nearest Γ also stand for the longer waves that the mesh misses, so their shares, and those of the lowest frequencies, depend on the mesh. The four-phonon rates are sampled at random, so the lifetime and share of a mode that is scattered mostly that way can be far off.", "It would be 20% higher without four-phonon scattering, the same with one isotope of each element, and the same by relaxation times, which treat every collision as resisting the flow. Tunnelling between modes gives 60% of it, or 0.37 W/(m K), which is left out of the shares of the heat above. Our own correction for the longest sound waves, which phono3py's mesh samples poorly, gives 6% of the conductivity. In grains of 100 nm, whose walls scatter every phonon, it is 0.59 W/(m K), or 97% as much. That includes 0.37 W/(m K) of tunnelling, which was calculated again with the walls' scattering added to the modes' widths. Of the heat in those grains, tunnelling aside, half is carried below 29 cm⁻¹ and nine tenths below 252, and the lowest three branches carry 75%. With tunnelling, the conductivity within such a grain is 0.34 W/(m K) along a, 0.59 along b and 0.78 along c. Tunnelling isn't calculated again for the mean values without four-phonon scattering and with one isotope of each element, but is held at 0.37 W/(m K).", "By the fitted force constants, the lowest optical mode at Γ is 53 cm⁻¹, with 62% of its kinetic energy on I (21% on I3 and 17% on I2) and 34% on O; and the lowest mode of the waves that double the cell, at q = (0, 0, 1/2), is 31 cm⁻¹, moving the atoms mostly along a, with 58% of its kinetic energy on I (20% on I2 and 19% on I4) and 25% on O. Under 40 cm⁻¹ the fit can be off by tens of cm⁻¹, and can hide a weak instability. A mode can be low because its atoms are heavy, so these shares needn't show which atom is held most loosely.", "At 600 K its phonons are strongly damped. Heat then also shifts their frequencies, which is left out, and can change the value by a third or more.", "A separate calculation of its harmonic spectrum, by frozen waves, found no imaginary mode at its own wavevectors."]}, "run_times": {"this_property": ["Drawing of randomly displaced supercells: 4 s on 4 vCPUs (Intel Xeon).", "r²SCAN single point, 262 runs: from 7 s (72 atoms, 4 k-points) to 43 s (90 atoms, 6 k-points) on 16 vCPUs, summing to 76 min.", "r²SCAN single point, 38 runs (54 atoms): from 16 s to 32 s (both of those: 4 k-points) on 4 vCPUs (Intel Xeon), summing to 15 min.", "r²SCAN DFPT permittivity and Born charges with their ground state (18 atoms, 60 k-points, further k-points of its own for the field's response): 20 s on 16 vCPUs (AMD EPYC).", "phono3py and FourPhonon, phonon Boltzmann transport with three-phonon scattering and randomly sampled four-phonon processes, after a fit of force constants to given forces (18 atoms, 441 three-phonon q-points): 38 min on 32 vCPUs (Intel Xeon).", "Together these used 42 vCPU-hours."]}}